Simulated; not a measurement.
{"formula": "Li2TaSbO6", "space_group": "R3", "property": "effective masses", "method": {"name": "r²SCAN without spin–orbit coupling or phonons, as the bare bands' conductivity masses, averaged over each edge's carriers at 300 K", "program": "The DFT code and BoltzTraP2 26.3.1", "known_error": "We have no test on bands as narrow as its holes', whose masses depend strongly on the functional, and whose real carriers often hop as small polarons, while in our tests the electrons' masses of 12 semiconductors were 8% off HSE06's."}, "notes": ["A carrier's mass is the harmonic mean over directions.", "The distance to the next band is the least at one k-point, among the states within 0.1 eV of the edge.", "Coordinates of k are in the reciprocal axes of the conventional cell.", "The remaining notes are on the crystal's structure and ground state.", "In a wide-gap oxide of Ti, V, Nb, Ta, Mo or W, the gap in r²SCAN is typically 0 to 15% below the measured edge of absorption, by our tests."], "values": {"electron_mass_mₑ": 0.74, "electron_masses_by_direction_mₑ": {"in the ab plane": 0.77, "along c": 0.69}, "electron_density_of_states_mass_mₑ": 1.6, "effective_density_of_conduction_states_at_300_K_per_cm3": 4.9e+19, "conduction_bottom_at": "zone-boundary point k = (0, 0.5, 1)", "distance_to_the_next_conduction_band_eV": 1.5, "hole_mass_mₑ": 3.3, "hole_masses_by_direction_mₑ": {"in the ab plane": 3.2, "along c": 3.5}, "hole_density_of_states_mass_mₑ": 9.3, "effective_density_of_valence_states_at_300_K_per_cm3": 7.1e+20, "valence_top_at": "near k = (0.17, 0.08, 0.08)", "distance_to_the_next_valence_band_eV": 0.0}, "structure": {"cell": {"a": 5.127, "c": 13.676}, "sites": [["Li", "3a", 0, 0, 0], ["Li", "3a", 0, 0, 0.4943], ["Ta", "3a", 0, 0, 0.2146], ["Sb", "3a", 0, 0, 0.7136], ["O", "9b", 0.0443, 0.3436, 0.7893], ["O", "9b", 0.0456, 0.702, 0.2897]], "relaxed_in": "r²SCAN", "starting_structure": "a calculated one from the Alexandria database"}, "ground_state": {"method": "r²SCAN", "program": "dft", "energy_above_hull_meV_per_atom": 9, "magnetic_order": "none"}, "run_times": {"this_property": ["r²SCAN single point with band energies, 2 runs (10 atoms, 98 k-points): 7 s (bands at 1 k-point) and 12 s (bands at 90 k-points) on 4 vCPUs (Intel Xeon).", "r²SCAN single point with band energies, 4 runs (10 atoms, 98 k-points): from 5 s (bands at 264 k-points) to 19 s (bands at 320 k-points) on 16 vCPUs, summing to 50 s.", "BoltzTraP2, band interpolation and Boltzmann transport (10 atoms, 6 bands, 620 irreducible k-points): 12 s on 4 vCPUs (Intel Xeon).", "Together these used 15 vCPU-minutes."]}}